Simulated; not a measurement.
{"material": "amorphous SiO₂/largely crystalline HfO₂ with an oxide layer of 75% W and 25% Yb", "family": "dipole layers between amorphous silica and largely crystalline hafnia", "design": {"dopant": "W", "codopant": "Yb", "share": 25}, "added_cations_1e14_per_cm2": {"W": 5.44, "Yb": 1.81}, "method": "Learned potentials made this structure. NEP89 quenched the two films, and PET-MAD relaxed them, and then, with every mass set to 25 u, melted the middle of the stack at 5000 K, held it at 3200 K for 4.5 ps, cooled it to 1400 K in 9 ps and then to 100 K, and relaxed it. r²SCAN in VASP at 420 eV (PAW, Γ point, dipole correction) then relaxed it for up to 12 steps, towards 0.12 eV/Å. Atoms tagged 0 stayed where the potentials put them, and those tagged 2 moved as one body. A threshold shift is the vacuum step of a blank, which is the same stack with a layer of HfO₂, less this stack's. The learned potential is poor for open 4f shells, so it melted Lu in place of Yb, and only the DFT relaxation tells the two apart. There Yb is trivalent, with its 4f electrons held in the core, so their levels are left out of the gap. Our DFT code has no PAW file of Eu, Gd or Yb with 4f in the core, so VASP calculated these cells. The undoped ones are our DFT code's.", "check_against_measurements": "This method missed its check: for six elements, differences between mean shifts were 0.32 V off, where 0.25 was allowed and predicting no change gives 0.44. That supports a large change's direction, and not its size. The other quantities are unchecked. No measured shift was compared for W. No measured shift was compared for Yb.", "limits": "There is no silicon channel, gate metal or fixed charge, and the layer was put at the interface by hand. The potentials have no explicit long-range electrostatics. PET-MAD's energies favour large dipoles more than r²SCAN's do, so it probably exaggerates differences between layers. The slab's free faces can set its gap. The melt's height is fixed by an assumed volume for each oxide, which the added thickness mostly repeats.", "note": "This is one small glass. Its step scatters from glass to glass by 0.6 to 1.2 V, depending on the layer, so only the mean of many is a prediction. A state's shares are of its weight inside VASP's PAW spheres, and another division would give other shares.", "zero_of_the_shifts": "The blank only adds HfO₂ to HfO₂, which should shift nothing, yet its vacuum step lies 0.26 ± 0.05 V from that of the stack with no layer, for an unknown cause. So the zero of these shifts is unsure by about that much, and those from the blank were mostly more negative than the measured ones. This layer's mean shift is negative from the blank and positive from the stack with no layer, so the calculation doesn't show which way it moves a threshold.", "threshold_shift_of_all_cells_V": {"mean": -0.183, "standard_error": 0.09, "cells": 126, "mean_from_the_stack_with_no_layer": 0.083}, "r2SCAN": {"vacuum_step_hafnia_less_silica_eV": 0.541, "slab_gap_eV": 2.737, "highest_filled_state_shares": {"Si": 0.0, "O": 0.92, "Hf": 0.08, "W": 0.0, "Yb": 0.0}, "lowest_empty_state_shares": {"Si": 0.0, "O": 0.25, "Hf": 0.05, "W": 0.68, "Yb": 0.02}, "threshold_shift_V": -2.069, "largest_force_left_eV_per_angstrom": 0.133, "dopants": {"W": {"effective_coordination_number": 4.16, "oxygen_bond_angstrom": 1.815, "share_of_its_oxygens_on_Si": 0.12, "share_of_its_oxygens_on_Hf": 0.56}, "Yb": {"effective_coordination_number": 4.22, "oxygen_bond_angstrom": 2.14, "share_of_its_oxygens_on_Si": 0.44, "share_of_its_oxygens_on_Hf": 0.11}}, "Si_O_Si_bridges": 45, "oxygens_on_one_Si": 6, "O_O_bonds": 0}, "structure_from_the_learned_potentials": {"cell_angstrom": [10.5, 10.5, 30.0], "elements": "Si O O O O O O O O O Si O Si O O Si Si Si O O O O Si O O O O O Si O O Si O O O Si Si O O O O O O O O Si O Si O O Si Si Si O Si Si Si Si O O Si O O Si O O O Si O O Si O O O Hf Hf Hf O O Hf Hf O O O O Hf O O O Hf O O Hf O O O Hf O O Hf Hf Hf O Hf O O O O Hf O Hf O O O Hf Hf O O O O Hf O Hf O Hf O O O O Hf O O O O O O O Hf O O O O Hf Hf O W O O O O O O W O O O O O O W O O O O Yb O W Yb W O O O W", "tags": "10111111100010110000100100100100111111000100100010111111100011001100011121121111111122221112121212122121122122222111212221212212122211211121122211111111111111111111111111111", "positions_angstrom": [[6.987, 4.333, 11.47], [1.604, 3.578, 8.435], [8.932, 1.587, 9.539], [1.294, 1.925, 10.08], [7.718, 5.549, 12.153], [8.044, 9.572, 9.403], [7.338, 0.824, 11.536], [6.208, 4.608, 10.016], [5.669, 9.657, 10.506], [5.848, 6.997, 8.797], [1.526, 3.075, 6.902], [8.261, 9.441, 5.17], [8.653, 1.678, 11.151], [1.726, 1.472, 6.836], [10.056, 7.104, 11.262], [0.848, 6.465, 10.57], [8.939, 3.014, 5.816], [4.393, 4.19, 6.844], [9.164, 0.213, 7.293], [5.529, 4.785, 5.785], [4.008, 1.198, 10.057], [5.599, 0.946, 5.999], [9.341, 0.075, 5.676], [0.819, 0.83, 14.135], [7.541, 5.536, 7.355], [2.897, 3.779, 6.238], [3.669, 4.789, 13.047], [0.413, 10.182, 5.414], [8.28, 0.438, 8.614], [1.896, 6.213, 11.803], [4.138, 5.215, 8.076], [7.196, 8.347, 5.802], [0.412, 4.843, 10.295], [8.058, 8.692, 11.64], [10.322, 9.157, 9.832], [0.753, 1.69, 12.776], [1.266, 8.957, 9.2], [5.924, 3.622, 12.496], [1.435, 9.415, 7.654], [3.192, 10.084, 5.766], [8.231, 4.339, 5.113], [9.913, 1.123, 11.979], [5.116, 2.912, 7.539], [6.744, 0.899, 8.329], [8.458, 6.996, 9.465], [7.1, 5.345, 5.795], [7.702, 2.66, 6.84], [7.386, 6.855, 8.298], [2.286, 9.878, 10.076], [7.171, 6.848, 5.115], [1.441, 3.551, 9.997], [5.092, 5.667, 9.376], [2.452, 0.906, 10.619], [8.28, 3.261, 11.379], [4.983, 0.076, 9.44], [8.943, 8.35, 10.302], [6.844, 9.774, 11.732], [1.708, 10.411, 6.398], [7.702, 8.119, 7.332], [9.097, 1.572, 5.025], [4.869, 3.889, 13.666], [5.26, 4.831, 14.948], [4.488, 10.1, 7.995], [6.295, 1.896, 7.137], [1.539, 7.333, 9.38], [2.226, 1.12, 12.183], [5.653, 8.899, 5.82], [4.717, 10.113, 6.386], [10.487, 3.394, 6.327], [2.82, 3.926, 10.744], [3.182, 5.255, 11.596], [4.214, 6.088, 10.669], [4.67, 6.007, 24.975], [1.074, 6.064, 21.254], [5.232, 6.03, 19.545], [6.109, 9.51, 23.448], [10.306, 2.287, 19.591], [8.689, 2.238, 18.132], [2.657, 9.418, 14.962], [7.663, 0.879, 20.9], [2.629, 7.751, 20.86], [3.661, 9.523, 21.2], [3.608, 2.537, 21.053], [6.274, 5.93, 21.257], [2.229, 6.009, 24.924], [0.859, 2.509, 23.443], [9.921, 9.509, 24.975], [4.994, 0.76, 23.157], [3.206, 3.68, 18.901], [5.009, 2.402, 19.539], [1.22, 0.845, 19.302], [10.243, 7.759, 23.16], [5.206, 9.676, 19.747], [4.996, 7.758, 23.162], [8.794, 2.678, 20.874], [10.245, 4.26, 23.159], [0.223, 9.502, 19.225], [2.229, 2.509, 24.916], [1.386, 7.77, 19.273], [8.775, 4.257, 24.552], [6.112, 2.509, 23.453], [7.489, 4.279, 20.856], [9.921, 6.008, 24.975], [0.338, 6.796, 15.757], [4.351, 7.851, 19.494], [4.995, 4.258, 23.161], [2.27, 0.756, 22.961], [0.798, 4.215, 19.486], [0.86, 6.01, 23.449], [2.229, 9.512, 24.922], [3.522, 4.256, 24.549], [7.48, 2.512, 24.931], [7.523, 4.254, 22.968], [0.11, 8.651, 15.019], [2.307, 4.182, 20.898], [10.458, 6.208, 19.321], [7.522, 0.764, 22.968], [1.053, 2.44, 21.317], [7.522, 7.758, 22.967], [4.67, 9.508, 24.972], [3.523, 0.757, 24.547], [6.282, 2.486, 21.317], [6.109, 6.008, 23.451], [8.889, 5.258, 19.951], [3.524, 7.757, 24.55], [7.479, 9.512, 24.922], [9.203, 7.984, 19.444], [2.272, 4.26, 22.962], [4.232, 5.866, 17.557], [8.774, 7.758, 24.551], [9.923, 2.507, 24.972], [10.243, 0.758, 23.157], [9.4, 0.354, 20.106], [6.044, 4.141, 19.347], [4.67, 2.506, 24.975], [3.549, 5.777, 20.686], [1.137, 9.47, 21.183], [2.514, 0.717, 20.871], [7.48, 6.01, 24.924], [6.444, 0.94, 19.283], [9.973, 0.996, 16.047], [2.272, 7.758, 22.966], [0.86, 9.509, 23.447], [8.775, 0.758, 24.551], [4.752, 0.05, 15.943], [1.938, 3.985, 17.605], [4.454, 2.446, 14.296], [6.578, 9.004, 18.344], [2.424, 1.262, 16.26], [3.901, 0.654, 19.297], [0.568, 3.282, 12.713], [4.966, 7.509, 15.485], [1.183, 10.076, 15.507], [9.004, 9.777, 17.783], [9.587, 6.795, 17.365], [4.928, 2.406, 17.344], [6.924, 6.476, 18.346], [2.427, 6.516, 15.348], [1.189, 5.639, 17.464], [7.937, 7.866, 17.904], [7.736, 8.091, 16.125], [1.075, 9.611, 17.289], [6.44, 9.724, 21.29], [10.073, 5.701, 14.455], [9.742, 5.056, 12.527], [6.142, 9.575, 13.131], [4.104, 1.665, 15.968], [6.235, 9.262, 15.12], [8.556, 0.842, 17.003], [7.223, 0.648, 15.849], [2.936, 3.948, 16.116], [0.703, 2.766, 17.497], [4.088, 6.038, 15.814]]}, "structure_after_r2SCAN": {"cell_angstrom": [10.5, 10.5, 30.0], "elements": "Si O O O O O O O O O Si O Si O O Si Si Si O O O O Si O O O O O Si O O Si O O O Si Si O O O O O O O O Si O Si O O Si Si Si O Si Si Si Si O O Si O O Si O O O Si O O Si O O O Hf Hf Hf O O Hf Hf O O O O Hf O O O Hf O O Hf O O O Hf O O Hf Hf Hf O Hf O O O O Hf O Hf O O O Hf Hf O O O O Hf O Hf O Hf O O O O Hf O O O O O O O Hf O O O O Hf Hf O W O O O O O O W O O O O O O W O O O O Yb O W Yb W O O O W", "tags": "10111111100010110000100100100100111111000100100010111111100011001100011121121111111122221112121212122121122122222111212221212212122211211121122211111111111111111111111111111", "positions_angstrom": [[6.976, 4.441, 11.595], [1.604, 3.578, 8.435], [8.92, 1.567, 9.567], [1.219, 1.978, 10.1], [7.882, 5.587, 12.201], [7.988, 9.57, 9.392], [7.294, 0.79, 11.539], [6.111, 4.73, 10.181], [5.579, 9.655, 10.551], [5.848, 6.997, 8.797], [1.526, 3.075, 6.902], [8.261, 9.441, 5.17], [8.561, 1.713, 11.166], [1.726, 1.472, 6.836], [9.992, 7.207, 11.256], [0.716, 6.488, 10.51], [8.939, 3.014, 5.816], [4.393, 4.19, 6.844], [9.164, 0.213, 7.293], [5.529, 4.785, 5.785], [3.915, 1.197, 10.074], [5.599, 0.946, 5.999], [9.341, 0.075, 5.676], [0.726, 1.107, 14.256], [7.541, 5.536, 7.355], [2.897, 3.779, 6.238], [3.597, 5.073, 13.046], [0.413, 10.182, 5.414], [8.28, 0.438, 8.614], [1.716, 6.243, 11.791], [4.138, 5.215, 8.076], [7.196, 8.347, 5.802], [0.33, 4.889, 10.196], [7.949, 8.681, 11.634], [10.252, 9.21, 9.816], [0.663, 1.851, 12.844], [1.202, 8.991, 9.205], [5.915, 3.965, 12.761], [1.435, 9.415, 7.654], [3.192, 10.084, 5.766], [8.231, 4.339, 5.113], [9.837, 1.276, 12.041], [5.116, 2.912, 7.539], [6.744, 0.899, 8.329], [8.457, 7.008, 9.457], [7.1, 5.345, 5.795], [7.702, 2.66, 6.84], [7.386, 6.855, 8.298], [2.202, 9.916, 10.107], [7.171, 6.848, 5.115], [1.376, 3.603, 9.993], [5.031, 5.72, 9.407], [2.351, 0.947, 10.665], [8.047, 3.232, 11.342], [4.885, 0.059, 9.48], [8.879, 8.381, 10.312], [6.756, 9.775, 11.79], [1.708, 10.411, 6.398], [7.702, 8.119, 7.332], [9.097, 1.572, 5.025], [4.778, 4.306, 13.838], [5.027, 5.331, 15.085], [4.488, 10.1, 7.995], [6.295, 1.896, 7.137], [1.45, 7.366, 9.354], [2.106, 1.2, 12.224], [5.653, 8.899, 5.82], [4.717, 10.113, 6.386], [10.487, 3.394, 6.327], [2.729, 3.995, 10.79], [3.068, 5.37, 11.582], [4.034, 6.212, 10.587], [4.255, 6.672, 25.219], [0.675, 6.684, 21.503], [4.837, 6.666, 19.79], [5.694, 10.175, 23.692], [9.918, 2.911, 19.825], [8.414, 2.79, 18.238], [2.474, 9.772, 15.455], [7.257, 1.53, 21.153], [2.25, 8.379, 21.123], [3.244, 10.16, 21.427], [3.193, 3.193, 21.333], [5.861, 6.586, 21.492], [1.814, 6.674, 25.168], [0.444, 3.174, 23.687], [9.506, 10.174, 25.219], [4.579, 1.425, 23.401], [2.863, 4.293, 19.165], [4.628, 3.046, 19.837], [0.821, 1.471, 19.567], [9.828, 8.424, 23.404], [4.812, 10.318, 20.008], [4.58, 8.423, 23.406], [8.353, 3.324, 21.002], [9.83, 4.925, 23.403], [-0.163, 10.132, 19.531], [1.814, 3.174, 25.16], [0.992, 8.394, 19.572], [8.36, 4.922, 24.796], [5.697, 3.174, 23.697], [7.09, 4.947, 21.118], [9.506, 6.673, 25.219], [0.067, 7.27, 16.03], [3.981, 8.487, 19.75], [4.579, 4.923, 23.405], [1.855, 1.422, 23.205], [0.433, 4.836, 19.678], [0.445, 6.675, 23.693], [1.814, 10.178, 25.166], [3.107, 4.922, 24.793], [7.064, 3.177, 25.175], [7.107, 4.919, 23.212], [-0.121, 9.113, 15.309], [1.897, 4.819, 21.152], [10.1, 6.811, 19.587], [7.107, 1.429, 23.212], [0.625, 3.104, 21.554], [7.106, 8.424, 23.211], [4.254, 10.173, 25.216], [3.108, 1.422, 24.79], [5.882, 3.143, 21.583], [5.694, 6.673, 23.695], [8.525, 5.929, 20.273], [3.108, 8.422, 24.794], [7.064, 10.177, 25.166], [8.841, 8.601, 19.683], [1.857, 4.925, 23.206], [3.93, 6.448, 17.746], [8.359, 8.423, 24.795], [9.508, 3.172, 25.216], [9.828, 1.423, 23.401], [8.99, 0.988, 20.349], [5.654, 4.785, 19.62], [4.255, 3.171, 25.219], [3.136, 6.411, 20.896], [0.729, 10.13, 21.45], [2.117, 1.369, 21.135], [7.064, 6.675, 25.168], [6.039, 1.584, 19.57], [9.83, 1.535, 16.161], [1.857, 8.423, 23.21], [0.444, 10.174, 23.691], [8.36, 1.423, 24.795], [4.545, 0.619, 16.139], [1.655, 4.572, 17.814], [4.272, 2.91, 14.498], [6.269, 9.63, 18.665], [2.149, 1.77, 16.443], [3.511, 1.318, 19.595], [0.509, 3.456, 12.752], [4.718, 8.008, 15.604], [0.98, 10.537, 15.826], [8.7, 10.392, 17.978], [9.267, 7.352, 17.608], [4.593, 2.958, 17.632], [6.557, 7.074, 18.593], [2.165, 6.979, 15.483], [0.946, 6.258, 17.689], [7.582, 8.466, 18.167], [7.384, 8.684, 16.367], [0.763, 10.194, 17.613], [6.018, 10.387, 21.549], [9.952, 6.094, 14.695], [9.86, 5.336, 12.789], [6.064, 9.653, 13.206], [3.841, 2.225, 16.203], [5.966, 9.777, 15.254], [8.354, 1.41, 17.074], [7.037, 1.181, 15.88], [2.702, 4.456, 16.33], [0.42, 3.349, 17.701], [3.833, 6.537, 15.978]]}, "run_times": ["melt and quench of 2 cells with the learned potential PET-MAD, 64 runs (173 atoms): 2,274 to 6,916 s each on 4 vCPUs (AMD EPYC, Intel Xeon).", "r²SCAN relaxation in VASP, 128 runs (173 atoms): 1,358 to 14,206 s each on 16 vCPUs (AMD EPYC, Intel Xeon).", "HSE06 single point in VASP, 4 runs (173 atoms): 2,264 to 3,886 s each on 16 vCPUs (AMD EPYC, Intel Xeon)."]}